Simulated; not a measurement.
{"formula": "In2AsP", "space_group": "P-4m2", "property": "infrared spectrum", "method": {"name": "r²SCAN+rVV10, from the harmonic vibrations at Γ and the Born charges, with the response to a field in r²SCAN", "program": "dft", "known_error": "In our tests of r²SCAN on 200 measured infrared and Raman lines of 41 crystals, half of the frequencies were within 1.6% and nine in ten within 7%, soft ones worst, but no intensity was compared with a measurement."}, "notes": ["By symmetry, the optical modes are A1, seen in Raman spectra alone; and 2B2 + 3E, seen in both Raman and infrared spectra.", "Only a few kinds of bond are examined in naming a mode's motion, so it may also stretch others.", "The lines are at their harmonic, transverse frequencies. Stability away from Γ wasn't calculated. Intensities are areas, averaged over directions and for a mole of the formula as it's written. A relative one has the largest as 100, and is null where symmetry forbids the line. Brackets give the direction of the field that is absorbed. Only the main shares of the kinetic energy are given."], "caution": "The crystal's structure or ground state is in some doubt; see the notes after the results.", "structure": {"cell": {"a": 4.231, "c": 5.98}, "sites": [["In", "2g", 0, 0.5, 0.2578], ["As", "1a", 0, 0, 0], ["P", "1c", 0.5, 0.5, 0.5]], "relaxed_in": "r²SCAN+rVV10", "starting_structure": "a calculated one from the Materials Project"}, "values": {"infrared_active_lines": 5, "strongest_line_cm-1": 302, "its_intensity_km_per_mol": 566, "total_intensity_km_per_mol": 1276, "highest_polar_longitudinal_frequency_cm-1": 324, "lines": [{"frequency_cm-1": 59, "symmetry": "E (⊥ c)", "relative_intensity": 0, "raman_active": true, "kinetic_energy": "In 79%"}, {"frequency_cm-1": 175, "symmetry": "A1", "relative_intensity": null, "raman_active": true, "kinetic_energy": "In 100%"}, {"frequency_cm-1": 215, "symmetry": "B2 (∥ c)", "relative_intensity": 25, "raman_active": true, "kinetic_energy": "As 77%, In 23%", "motion": "stretches In–As"}, {"frequency_cm-1": 220, "symmetry": "E (⊥ c)", "relative_intensity": 52, "raman_active": true, "kinetic_energy": "As 64%, In 36%", "motion": "stretches In–As"}, {"frequency_cm-1": 302, "symmetry": "B2 (∥ c)", "relative_intensity": 48, "raman_active": true, "kinetic_energy": "P 90%", "motion": "stretches In–P"}, {"frequency_cm-1": 302, "symmetry": "E (⊥ c)", "relative_intensity": 100, "raman_active": true, "kinetic_energy": "P 83%, In 17%", "motion": "stretches In–P"}]}, "ground_state": {"method": "r²SCAN+rVV10", "program": "dft", "energy_above_hull_meV_per_atom": 5, "magnetic_order": "none"}, "notes_on_the_results": {"notes": ["The Born charges, as means over directions and each element's atoms, are 2.58 for In, −2.41 for As and −2.74 for P.", "The remaining notes are on the crystal's structure and ground state.", "At its size, the gap in r²SCAN+rVV10 is typically 20 to 40% too narrow, by our tests, and can be under half the real one."]}, "run_times": {"this_property": ["r²SCAN+rVV10 finite-difference Γ-point phonons with their ground state (4 atoms, 392 k-points): 81 s on 4 vCPUs (AMD EPYC).", "r²SCAN DFPT permittivity and Born charges with their ground state (4 atoms, 392 k-points, further k-points of its own for the field's response): 71 s on 4 vCPUs (AMD EPYC).", "Together these used 10 vCPU-minutes."]}}